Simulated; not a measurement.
{"formula": "GeTe", "space_group": "R3m", "property": "a dopant's or impurity's charge states, levels and formation energy", "of": {"defect": "Cu on Ge's site"}, "series": ["Guests on Ge's site in GeTe (R3m)", "Cu on Ge's site in different crystals"], "results": {"r²SCAN+rVV10": {"method": {"name": "r²SCAN+rVV10 supercell at one k-point, searched from several starting structures in PBEsol, corrected for its size, and set against HSE06's band edges, with the energies of the states that are stable or nearly so from a larger supercell of 100 atoms at four k-points", "program": "VASP 6.6.1 for the supercells and the alignment of the band edges, and our DFT code for the host's permittivities, gap in HSE06 and competing phases, with our own scripts for the search, the relaxations and the size correction", "known_error": "As it's run here, against 45 measured levels of 3d metals on a site (19 in Si or Ge), this method was 0.21 eV off on average, or 17% of the gap (101% at worst), and mostly too high, where guessing mid-gap is 24% off. Any that it didn't find in the gap (8) count as at its edge. That missed our pass mark, since it often mistook the change from one guest to another. As it's run here, 30 levels of 3d metals were 0.19 eV from measured ones on average, or 22% of their mean depth, and mostly too high. Any that it didn't find in the gap (1) count as at its edge. For impurities of all sorts it missed our pass mark in Ge, since it lacked over a fifth of the levels and it often mistook the change from one guest to another: 29 levels were 24% of the gap off on average, and mostly too high. The tests of the method as it's run here weren't blind: the calculation, and our rules for which values count, were refined after results on those cases had been seen, though nothing was fitted to them. With earlier builds and no larger supercell, a blind test passed our mark on 28 levels of Ti to Cu, nearly all in tetrahedral semiconductors, whose depths were 0.18 eV from measured ones on average (21% of the mean depth), though both in gaps of over 3.5 eV were 0.8 eV too high. Formation energies were checked only for 8 interstitial 3d metals in Si, and were 0.43 eV (16%) from measured ones on average, and mostly too low.", "formation_energies": "They are VASP's, all raised by 0.01 eV, which is our DFT code's difference from it on single points at a charge of −1, each with its own elements. That is because VASP's PAW files here are lighter."}, "values": {"host_band_gap_in_HSE06_eV": 0.72, "stable_charges": [0, -1], "transition_levels": [{"charges": "0/-1", "rests_on": "a hydrogen-like model with r²SCAN's band mass", "above_valence_band_eV": 0.0, "below_conduction_band_eV": 0.72, "kind": "shallow acceptor"}], "formation_energy_with_fermi_level_at_valence_band_top_eV": {"0": 0.51, "-1": 0.51}, "formation_energy_with_fermi_level_in_mid_gap_eV": 0.15, "growth_for_these_energies": {"favours_the_defect": "most", "chemical_potentials_from_elements_at_0_K_eV": {"Cu": -0.2, "Ge": 0.0}, "in_equilibrium_with": ["solid Cu₅Ge₂Te₇ (structure by analogy)"]}}, "bader_charges": {"method": "Bader's partition of r²SCAN+rVV10's density in our DFT code, on VASP's structures and spins, in units of e. They are usually much smaller than formal charges.", "by_the_cell's_charge": {"−1": {"guest": 0.2, "atom_that_it_replaces": 0.39, "nearest_neighbours": [{"element": "Te", "count": 3, "mean_charge": -0.43, "in_the_perfect_crystal": -0.39}]}}}, "second_code": {"method": "Our DFT code repeated the stable states in r²SCAN+rVV10 as single points on VASP's structures and spins, with its own PAW files and its own energies of the elements. It then searched each for a lower electronic state, with the spin free and the atoms held. The structures, the band edges, any change in a larger supercell and any hydrogen-like estimate are taken from the first calculation, so those aren't checked.", "formation_energy_from_the_elements_in_mid_gap": {"VASP_eV": -0.06, "dft_eV": -0.05}, "search_by_charge": {"−1": "It found no state more than 0.05 eV lower."}}}, "HSE06": {"method": {"name": "HSE06 supercell at one k-point, with the atoms relaxed from where r²SCAN+rVV10 left them after a search in PBEsol, and also from where the other hybrid did, and corrected for its size, with r²SCAN+rVV10's changes of energy in a larger supercell of 100 atoms at four k-points", "program": "Our DFT code, after the semilocal runs in VASP 6.6.1, with our own scripts for the search, the relaxations and the size correction", "known_error": "As it's run here, against 45 measured levels of 3d metals on a site (19 in Si or Ge), this method was 0.18 eV off on average, or 16% of the gap (101% at worst), where guessing mid-gap is 24% off. Any that it didn't find in the gap (7) count as at its edge. That missed our pass mark, since it often mistook the change from one guest to another. As it's run here, 30 levels of 3d metals were 0.18 eV from measured ones on average, or 21% of their mean depth. Any that it didn't find in the gap (5) count as at its edge. For impurities of all sorts it missed our pass mark in Ge, since it lacked over a fifth of the levels and it often mistook the change from one guest to another: 30 levels were 24% of the gap off on average, and mostly too high. The tests of the method as it's run here weren't blind: the calculation, and our rules for which values count, were refined after results on those cases had been seen, though nothing was fitted to them."}, "values": {"host_band_gap_eV": 0.72, "stable_charges": [0, -1], "transition_levels": [{"charges": "0/-1", "rests_on": "a hydrogen-like model with r²SCAN's band mass", "above_valence_band_eV": 0.0, "below_conduction_band_eV": 0.72, "kind": "shallow acceptor"}]}}, "DD-RSH-CAM": {"method": {"name": "DD-RSH-CAM supercell at one k-point, with the atoms relaxed from where r²SCAN+rVV10 left them after a search in PBEsol, and also from where the other hybrid did, and corrected for its size, with r²SCAN+rVV10's changes of energy in a larger supercell of 100 atoms at four k-points", "program": "Our DFT code, after the semilocal runs in VASP 6.6.1, with our own scripts for the search, the relaxations and the size correction", "known_error": "As it's run here, against 42 measured levels of 3d metals on a site (19 in Si or Ge), this method was 0.23 eV off on average, or 19% of the gap (89% at worst), where guessing mid-gap is 24% off. Any that it didn't find in the gap (7) count as at its edge. That missed our pass mark, since it often mistook the change from one guest to another. It gave no value for 3 more. As it's run here, 27 levels of 3d metals were 0.44 eV from measured ones on average, or 51% of their mean depth. We count that as a miss. Any that it didn't find in the gap (7) count as at its edge. It gave no value for 3 more, which may be the harder ones. For impurities of all sorts it missed our pass mark in Ge, since it lacked over a fifth of the levels and it often mistook the change from one guest to another: 30 levels were 23% of the gap off on average, and mostly too high. The tests of the method as it's run here weren't blind: the calculation, and our rules for which values count, were refined after results on those cases had been seen, though nothing was fitted to them."}, "values": {"host_band_gap_eV": 0.54, "stable_charges": [0, -1], "transition_levels": [{"charges": "0/-1", "rests_on": "a hydrogen-like model with r²SCAN's band mass", "above_valence_band_eV": 0.0, "below_conduction_band_eV": 0.54, "kind": "shallow acceptor"}]}}}, "formation_energy_from_the_elements_in_mid_gap": {"about": "The guest comes from its element at 0 K, and any atom that it replaces returns to its own, so no compound limits their chemical potentials. The Fermi level is in the middle of HSE06's gap, and each method has its own lowest charge there. The elements have r²SCAN's structures and magnetic orders in each method, but for weak moments and moves worth under 0.05 eV, and any change that r²SCAN found in a larger supercell is added in each. Unless it's noted otherwise, the r²SCAN and rev-vdW-DF2 values are VASP's, shifted by our DFT code's difference from it on single points in r²SCAN. The HSE06 value comes from the same code and supercells as its levels, with no dispersion forces. The rev-vdW-DF2 value comes from single points in VASP on r²SCAN's structures and spins, at each charge within 0.5 eV of the lowest in r²SCAN. HSE06's and rev-vdW-DF2's formation energies haven't been checked against measurements.", "r²SCAN+rVV10": {"program": "VASP, shifted towards our DFT code", "charge": -1, "energy_eV": -0.05}, "HSE06": {"program": "our DFT code", "charge": -1, "energy_eV": -0.39, "by_charge_with_fermi_level_at_valence_band_top_eV": {"−1": -0.03}}, "rev-vdW-DF2": {"program": "VASP, shifted towards our DFT code", "charge": -1, "energy_eV": 0.26}, "agreement": {"on_the_sign": "they disagree", "spread_eV": 0.65, "spread_as_percent_of_the_mean_size": 279}}, "explaining_quantities": {"about": "These are for the first supercell, and the charges that came out stable, except those whose energy is only an estimate. Each functional relaxes from the last one's structure, and stops once it's predicted to gain under 8 meV more (16 in r²SCAN, after its first step), so distances may be a few hundredths of an Å off its own minimum, or still the last one's. One k-point can split bonds that should be equal, by as much as 6% for a soft centre in a narrow gap, and so a splitting of that size doesn't show a real distortion. A guest's move off its site may be false too. Orbitals are Kohn–Sham ones at the supercell's one k-point, which misses the band edges, and count from that functional's own valence-band top with no correction for the cell's charge, so they aren't transition levels. The nearest atoms needn't all be bonded.", "host_band_edges_on_r²SCAN+rVV10's_structure_with_the_mean_potentials_aligned": {"r²SCAN+rVV10": {"valence_band_top_eV": 0.0, "conduction_band_bottom_eV": 0.52}, "HSE06": {"valence_band_top_eV": -0.11, "conduction_band_bottom_eV": 0.61}}, "host_static_permittivity_in_r²SCAN_principal_values": [39.2, 105.8, 105.8], "r²SCAN+rVV10": {"moments_and_shares": "within VASP's atomic spheres", "nearest_atoms_of_the_replaced_atom_Å": {"Te": [2.8, 2.86, 2.86, 3.17, 3.18, 3.23]}, "by_charge": {"-1": {"nearest_atoms_Å": {"Te": [2.51, 2.51, 2.52], "Ge": [3.46, 3.52, 3.52]}, "guest_off_its_site_Å": 1.05, "largest_move_of_a_host_atom_Å": 0.08, "the_cell's_moment_μB": 0, "highest_filled_orbital": {"eV": -0.37, "percent_on_the_guest": 4}, "lowest_empty_orbital": {"eV": 0.91, "percent_on_the_guest": 2}}}}, "HSE06": {"moments_and_shares": "Hirshfeld's and Voronoi's, in our DFT code", "nearest_atoms_of_the_replaced_atom_Å": {"Te": [2.8, 2.86, 2.86, 3.18, 3.18, 3.23]}, "by_charge": {"-1": {"nearest_atoms_Å": {"Te": [2.54, 2.54, 2.55], "Ge": [3.49, 3.55, 3.55]}, "guest_off_its_site_Å": 1.02, "largest_move_of_a_host_atom_Å": 0.11, "the_cell's_moment_μB": 0, "highest_filled_orbital": {"eV": -0.44, "percent_on_the_guest": 2}, "lowest_empty_orbital": {"eV": 1.17, "percent_on_the_guest": 2}}}}, "DD-RSH-CAM": {"moments_and_shares": "Hirshfeld's and Voronoi's, in our DFT code", "nearest_atoms_of_the_replaced_atom_Å": {"Te": [2.81, 2.87, 2.87, 3.17, 3.17, 3.22]}, "by_charge": {"-1": {"nearest_atoms_Å": {"Te": [2.61, 2.61, 2.61, 3.66], "Ge": [3.68, 3.73]}, "guest_off_its_site_Å": 0.76, "largest_move_of_a_host_atom_Å": 0.1, "the_cell's_moment_μB": 0, "highest_filled_orbital": {"eV": -0.42, "percent_on_the_guest": 2}, "lowest_empty_orbital": {"eV": 0.91, "percent_on_the_guest": 0}}}}}, "structure": {"host": {"relaxed_in": "r²SCAN+rVV10", "relaxed_by": "our DFT code", "cell": {"a": 4.171, "c": 10.808}, "sites": [["Ge", "3a", 0, 0, 0], ["Te", "3a", 0, 0, 0.4678]], "starting_structure": "a calculated one from the Materials Project"}, "defect_in_r²SCAN+rVV10": {"supercell_vectors_Å": [[0.0, 0.0, -10.808], [10.428, 6.021, -3.603], [0.0, -12.042, -3.603]], "the_16_nearest_atoms_from_the_guest_by_charge_Å": {"-1": [["Te", 2.13, -1.25, 0.44], ["Te", -0.01, 2.47, 0.44], ["Te", -2.14, -1.24, 0.46], ["Ge", 2.03, 1.17, 2.55], ["Ge", -0.11, -2.44, 2.54], ["Ge", -2.17, 1.13, 2.54], ["Te", 2.0, 1.16, -3.13], ["Te", -0.03, -2.41, -3.13], ["Te", -2.11, 1.19, -3.13], ["Te", -0.04, -0.02, 4.06], ["Ge", 4.13, -0.05, -1.05], ["Ge", 2.02, 3.6, -1.05], ["Ge", -2.13, 3.58, -1.05], ["Ge", 2.03, -3.63, -1.05], ["Ge", -2.15, -3.65, -1.03], ["Ge", -4.24, -0.04, -1.03]]}}}, "notes": {"on all the methods": ["Charges from +1 to −3 were calculated, in a supercell of 50 atoms whose images lie 10.8 Å apart. There, at one mean-value k-point, away from Γ, VASP relaxed 41 defect structures with PBEsol, and then, with r²SCAN+rVV10, the best at each charge that the defect held. A relaxation stops, often at its first step in the second functional, once it is predicted to gain under 4 meV more in the first or 8 meV in the second (16 after its first step), and that gain is counted. One that runs out of steps may have up to 50 meV left. The size correction (after Kumagai and Oba) uses a static permittivity of 39 to 106 by axis. Of the structures in PBEsol, 12 began from random distortions, at a charge of −1. Where PBEsol left other forms near the best there, the lowest few were relaxed in r²SCAN+rVV10 too. Last, two in PBEsol began from the best structure of a nearby charge. That stage found no clearly lower state that is counted. Since the first supercell's size can decide between close structures, one more of them, at a charge of −1, was relaxed in r²SCAN+rVV10 in a larger one too. No clearly lower state came of that.", "Only the nearest neighbours are listed, so longer bonds may be left out.", "Every value leaves out spin–orbit coupling, which in r²SCAN+rVV10 narrows the host's gap by 0.10 eV (20%).", "The host was relaxed with its symmetry kept. On a coarser k-mesh that both codes took, VASP's gap with the supercell's PAW files differs from our DFT code's in HSE06 by −0.020 eV (−2.7%), and in DD-RSH-CAM by +0.030 eV (+5.5%).", "DD-RSH-CAM's share of exact exchange comes from the electronic permittivity in r²SCAN, and wasn't made self-consistent. Fitted to the screening in the random-phase approximation on r²SCAN's bands, its inverse range is 1.21 Å⁻¹.", "The search can still miss a lower structure. In 91 settled defects of a random sample, twelve further random starting structures at each charge that they held lowered the least energy at some Fermi level by over 0.1 eV in 11, in r²SCAN's first supercell. The median of those falls was 0.4 eV (17% of the gap), and the largest 1.9 eV. Counting unstable charges too, 27 of 424 states fell by over 0.1 eV. This record's values include no such further random structures.", "To scale any error here, 0.1 eV is 14% of this crystal's gap in HSE06. The tests and other runs of ours that the methods' notes cite mostly used earlier builds of the programs."], "on r²SCAN+rVV10": ["Aligned by the mean electrostatic potential, HSE06's valence-band top lies 0.11 eV below r²SCAN+rVV10's, and its conduction-band bottom 0.09 eV above r²SCAN+rVV10's, whose gap is 0.52 eV with the supercell's settings. Unless it is said below, a deep level stays put while those edges move, so its depth changes by that edge's shift.", "With r²SCAN+rVV10, VASP also relaxed the states that are stable or nearly so in a larger supercell, of 100 atoms whose images lie 14.0 Å apart, and corrected them likewise. That changed their energies by −0.08 eV at −1. In that cell they and the perfect crystal were last relaxed with four k-points in place of one, which by itself changed their energies by up to 0.04 eV. One k-point had distorted the perfect crystal there, by 0.06 Å (root mean square), which the four undid. The first supercell keeps such a distortion, of 0.04 Å in r²SCAN+rVV10, so its structures are less sure. The results include those changes, while the structures are the first cell's. Any other charge takes the change of the nearest one that was repeated. Counting from the valence-band top, the first cell alone gave (0/−1) shallow, under 0.01 eV from the valence-band top by a hydrogen-like model.", "The level (0/−1) is shallow: no deeper state of its hole was found by a search that began in PBEsol, and a hydrogen-like model with a calculated band mass of 0.18 free-electron masses binds it by under 0.01 eV.", "At a charge of −1, it has 3 Te at 2.51 Å, where Ge had 6 Te at 2.81 to 3.23 Å (of which 3 Te are now 3.89 to 3.96 Å away), and lies 1.0 Å off the site.", "At a charge of −3 it or the atoms near it can rearrange, but the best such structure that was found misses being stable by 0.62 eV where it comes nearest: it has 6 Te at 2.67 to 3.29 Å, where Ge had 6 Te at 2.81 to 3.23 Å, and lies 0.3 Å off the site.", "Where Cu has a partly filled d or f shell, its levels are less sure, since r²SCAN misplaces such a shell.", "With the Fermi level less than 0.21 eV below the conduction-band bottom its energy is below zero, so it would form until it had pushed the Fermi level back.", "The chemical potentials rest on energies at 0 K in r²SCAN+rVV10, by our DFT code, of the elements, the host and any competing phases, each relaxed within its symmetry and searched for lower magnetic states in small cells. Those phases were picked from lists of known and predicted crystals by earlier calculations and learned potentials' estimates, so one may have been missed. Unmeasured cells that seem to be only the host with a little of the guest weren't counted.", "The formation energy depends only on the difference between the two chemical potentials, and other pairs may give the same.", "The potentials depend on a compound of which our lists have no measured structure. If it isn't really so stable, the defect would usually cost less."], "on HSE06": ["Our DFT code then relaxed the perfect cell and four of the defect's structures in HSE06, on the same lattice but without dispersion forces. The perfect cell's atoms moved by up to 0.01 Å, which gained 0.01 eV, and the defect's structures were given the same moves beforehand. The valence-band top and the gap of 0.72 eV are HSE06's by our DFT code for the crystal's own cell, whose atoms were relaxed likewise, but on a k-mesh and with its symmetry kept. That hardly changed the gap.", "At each structure's end our DFT code searched for a lower electronic state, with the net spin free. The atoms were held in that search, so it can miss a state that is lower only once they have moved. For the states that count it found none more than 0.03 eV lower.", "At a charge of −1 the defect was also relaxed from the structure and spin that it has in DD-RSH-CAM, which gave no clearly lower state that it holds tightly.", "With r²SCAN+rVV10, VASP also relaxed the states that are stable or nearly so in a larger supercell, of 100 atoms whose images lie 14.0 Å apart, and corrected them likewise. That changed their energies by −0.08 eV at −1. In that cell they and the perfect crystal were last relaxed with four k-points in place of one, which by itself changed their energies by up to 0.04 eV. One k-point had distorted the perfect crystal there, by 0.06 Å (root mean square), which the four undid. The first supercell keeps such a distortion, of 0.04 Å in r²SCAN+rVV10, so its structures are less sure. HSE06 wasn't run in that cell, and its energies at those charges are given the same changes. Any other charge takes the change of the nearest one that was repeated.", "As the Fermi level rises through the gap, the defect's charge goes from 0 to −1. (0/−1) is shallow: no deeper state of its hole was found, and a hydrogen-like model with a calculated band mass of 0.18 free-electron masses binds it by under 0.01 eV. No positive state was found to be stable in the gap.", "Counting from the valence-band top, the study from r²SCAN+rVV10's energies, in the same gap, has (0/−1) shallow, under 0.01 eV from the valence-band top by a hydrogen-like model.", "At a charge of −1, it has 3 Te at 2.54 Å, where Ge had 6 Te at 2.81 to 3.24 Å (of which 3 Te are now 3.91 to 3.97 Å away), and lies 1.0 Å off the site.", "At a charge of −3 it can rearrange, but the best such structure that was found misses being stable by 0.66 eV where it comes nearest: it has 6 Te at 2.70 to 3.33 Å, where Ge had 6 Te at 2.81 to 3.24 Å, and lies 0.3 Å off the site.", "In HSE06 some of the charge is in a band at a charge of 0, so that state is left out.", "The defect's own relaxation in HSE06 gained 0.02 eV at −1 and 0.02 eV at −3.", "Where Cu has a partly filled d or f shell, its levels are less sure, since its starting structures and spins come from semilocal functionals, and a hybrid too can misplace such a shell.", "These further numbers aren't settled. A state at a charge of 0 isn't counted, since some of the charge is in a band. If it is counted, then by HSE06's own states, at 0, −1 and −3, (0/−1) lies 0.32 eV inside the valence band. The energy of so spread a hole depends on the cell. At its one k-point, the perfect crystal's highest filled level lies 0.47 eV below the valence-band top, and the hole gains up to 0.10 eV by exchange with itself.", "A shallow level's depth isn't the hybrid's own, since the model takes the mass and permittivity that the study in r²SCAN used."], "on DD-RSH-CAM": ["Our DFT code then relaxed the perfect cell and four of the defect's structures in DD-RSH-CAM, on the same lattice but without dispersion forces. The perfect cell's atoms moved by up to 0.01 Å, which gained 0.01 eV, and the defect's structures were given the same moves beforehand. The valence-band top and the gap of 0.54 eV are DD-RSH-CAM's by our DFT code for the crystal's own cell, whose atoms were relaxed likewise, but on a k-mesh and with its symmetry kept. That narrowed the gap by 0.01 eV. DD-RSH-CAM's share of exact exchange falls from 100% at short range to 3% at long range, which is the inverse of the crystal's electronic permittivity, and is half way between at 0.4 Å.", "At each structure's end our DFT code searched for a lower electronic state, with the net spin free. The atoms were held in that search, so it can miss a state that is lower only once they have moved. For the states that count it found none more than 0.03 eV lower.", "At a charge of −1 the defect was also relaxed from the structure and spin that it has in HSE06, which gave no clearly lower state that it holds tightly.", "With r²SCAN+rVV10, VASP also relaxed the states that are stable or nearly so in a larger supercell, of 100 atoms whose images lie 14.0 Å apart, and corrected them likewise. That changed their energies by −0.08 eV at −1. In that cell they and the perfect crystal were last relaxed with four k-points in place of one, which by itself changed their energies by up to 0.04 eV. One k-point had distorted the perfect crystal there, by 0.06 Å (root mean square), which the four undid. The first supercell keeps such a distortion, of 0.04 Å in r²SCAN+rVV10, so its structures are less sure. DD-RSH-CAM wasn't run in that cell, and its energies at those charges are given the same changes. Any other charge takes the change of the nearest one that was repeated.", "As the Fermi level rises through the gap, the defect's charge goes from 0 to −1. (0/−1) is shallow: no deeper state of its hole was found, and a hydrogen-like model with a calculated band mass of 0.18 free-electron masses binds it by under 0.01 eV. No positive state was found to be stable in the gap.", "Counting from the valence-band top, the study from r²SCAN+rVV10's energies, in HSE06's gap of 0.7 eV, has (0/−1) shallow, under 0.01 eV from the valence-band top by a hydrogen-like model.", "At a charge of −1, it has 3 Te at 2.61 Å, where Ge had 6 Te at 2.82 to 3.22 Å (of which 3 Te are now 3.66 to 3.73 Å away), and lies 0.8 Å off the site.", "At a charge of −3 it can rearrange, but the best such structure that was found misses being stable by 0.58 eV where it comes nearest: it has 6 Te at 2.74 to 3.32 Å, where Ge had 6 Te at 2.82 to 3.22 Å, and lies 0.3 Å off the site.", "In DD-RSH-CAM some of the charge is in a band at a charge of 0, so that state is left out.", "The defect's own relaxation in DD-RSH-CAM gained 0.08 eV at −1 and 0.05 eV at −3.", "Where Cu has a partly filled d or f shell, its levels are less sure, since its starting structures and spins come from semilocal functionals, and a hybrid too can misplace such a shell.", "These further numbers aren't settled. A state at a charge of 0 isn't counted, since some of the charge is in a band. If it is counted, then by DD-RSH-CAM's own states, at 0, −1 and −3, (0/−1) lies 0.34 eV inside the valence band. The energy of so spread a hole depends on the cell. At its one k-point, the perfect crystal's highest filled level lies 0.46 eV below the valence-band top, and the hole gains up to 0.05 eV by exchange with itself.", "A shallow level's depth isn't the hybrid's own, since the model takes the mass and permittivity that the study in r²SCAN used."]}, "run_times": ["HSE06 single point, with a search for lower states, in our DFT code (50 atoms): 11 s on one H200.", "HSE06 relaxation, with a search for lower states, in our DFT code, 5 runs (50 atoms): 13 to 26 s each on one H200.", "HSE06 band edges of the host in our DFT code, 2 runs (2 atoms): 7 to 10 s each on 16 vCPUs (AMD EPYC).", "HSE06 relaxation of the host's own cell in our DFT code (2 atoms): 12 s on 8 vCPUs (AMD EPYC).", "DD-RSH-CAM single point, with a search for lower states, in our DFT code (50 atoms): 24 s on one H200.", "DD-RSH-CAM relaxation, with a search for lower states, in our DFT code, 5 runs (50 atoms): 12 to 54 s each on one H200.", "DD-RSH-CAM band edges of the host in our DFT code, 2 runs (2 atoms): 10 to 13 s each on 16 vCPUs (AMD EPYC).", "DD-RSH-CAM relaxation of the host's own cell in our DFT code (2 atoms): 9 s on 8 vCPUs (AMD EPYC).", "HSE06 single point of a reference in our DFT code, 2 runs (1 to 2 atoms): 14 to 18 s each on 8 vCPUs (AMD EPYC).", "r²SCAN+rVV10 single point, with a search for lower states, in our DFT code, 2 runs (50 atoms): 44 to 50 s each on 8 vCPUs (AMD EPYC).", "r²SCAN+rVV10 single point of a reference in our DFT code, 2 runs (1 to 2 atoms): 3 s each on 8 vCPUs (AMD EPYC)."]}